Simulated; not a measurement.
{"material": "amorphous SiO₂/largely crystalline HfO₂ with an oxide layer of 75% Ba and 25% Ta", "family": "dipole layers between amorphous silica and largely crystalline hafnia", "design": {"dopant": "Ta", "codopant": "Ba", "share": 75}, "added_cations_1e14_per_cm2": {"Ba": 5.44, "Ta": 1.81}, "method": "Learned potentials made this structure. NEP89 quenched the two films, and PET-MAD relaxed them, and then, with every mass set to 25 u, melted the middle of the stack at 5000 K, held it at 3200 K for 4.5 ps, cooled it to 1400 K in 9 ps and then to 100 K, and relaxed it. r²SCAN at 500 eV (PAW, Γ point, dipole correction) then relaxed it for up to 12 steps, towards 0.12 eV/Å. Atoms tagged 0 stayed where the potentials put them, and those tagged 2 moved as one body. The undoped stacks' and crystalline oxides' values were calculated beforehand in the DFT code, with the same PAW files. A threshold shift is the vacuum step of a blank, which is the same stack with a layer of HfO₂, less this stack's.", "check_against_measurements": "This method missed its check: for six elements, differences between mean shifts were 0.32 V off, where 0.25 was allowed and predicting no change gives 0.44. That supports a large change's direction, and not its size. The other quantities are unchecked. No measured shift was compared for Ba.", "limits": "There is no silicon channel, gate metal or fixed charge, and the layer was put at the interface by hand. The potentials have no explicit long-range electrostatics. PET-MAD's energies favour large dipoles more than r²SCAN's do, so it probably exaggerates differences between layers. The slab's free faces can set its gap. The melt's height is fixed by an assumed volume for each oxide, which the added thickness mostly repeats.", "note": "This is one small glass. Its step scatters from glass to glass by 0.6 to 1.2 V, depending on the layer, so only the mean of many is a prediction. A state's shares are as the DFT code divides it among the atoms, and another division would give other shares.", "zero_of_the_shifts": "The blank only adds HfO₂ to HfO₂, which should shift nothing, yet its vacuum step lies 0.26 ± 0.05 V from that of the stack with no layer, for an unknown cause. So the zero of these shifts is unsure by about that much, and those from the blank were mostly more negative than the measured ones.", "threshold_shift_of_all_cells_V": {"mean": -1.09, "standard_error": 0.079, "cells": 127, "mean_from_the_stack_with_no_layer": -0.825}, "r2SCAN": {"vacuum_step_hafnia_less_silica_eV": -0.111, "slab_gap_eV": 4.227, "highest_filled_state_shares": {"O": 0.94, "Si": 0.0, "Hf": 0.05, "Ba": 0.01, "Ta": 0.0}, "lowest_empty_state_shares": {"O": 0.69, "Si": 0.23, "Hf": 0.02, "Ba": 0.06, "Ta": 0.0}, "threshold_shift_V": -0.663, "largest_force_left_eV_per_angstrom": 0.065, "dopants": {"Ba": {"effective_coordination_number": 5.17, "oxygen_bond_angstrom": 2.691, "share_of_its_oxygens_on_Si": 0.44, "share_of_its_oxygens_on_Hf": 0.52}, "Ta": {"effective_coordination_number": 5.34, "oxygen_bond_angstrom": 1.966, "share_of_its_oxygens_on_Si": 0.11, "share_of_its_oxygens_on_Hf": 0.67}}, "Si_O_Si_bridges": 44, "oxygens_on_one_Si": 8, "O_O_bonds": 0}, "structure_from_the_learned_potentials": {"cell_angstrom": [10.5, 10.5, 30.0], "elements": "O O O O O O Si O O O O Si O Si O O O O O O Si Si O O O Si O O Si Si O O Si O O O Si Si O O O Si O Si O Si O O O O O Si Si Si O O Si Si O Si O Si O Si O O O Si O O O Si O O O Hf O O O Hf Hf Hf O O O Hf Hf O O O O O O O O O O O Hf O O Hf O Hf O Hf O O Hf Hf O O Hf O O Hf Hf Hf O O O O O Hf Hf Hf O O O O O O Hf O O O Hf Hf O O Hf Hf O O O O Ba Ba O Ba O Ba Ta O O Ba O Ta O O Ba O O", "tags": "1000110101101101010001000110101111010011010010111001100011011011001000101211222212112122121222211111122121122121211221122221211112122112111222121111111111111111111", "positions_angstrom": [[8.553, 8.173, 13.145], [0.661, 9.747, 8.322], [6.392, 0.08, 6.057], [7.056, 6.276, 7.947], [5.401, 0.875, 13.209], [6.619, 4.232, 9.711], [3.548, 4.322, 8.569], [10.491, 2.75, 12.0], [1.014, 5.761, 5.699], [0.428, 6.907, 10.71], [1.813, 9.22, 10.655], [2.032, 4.522, 5.998], [6.098, 7.658, 13.427], [6.699, 9.342, 10.091], [0.21, 8.219, 6.204], [8.998, 2.254, 9.674], [8.786, 9.761, 7.047], [3.309, 5.332, 9.806], [6.623, 9.384, 8.471], [3.448, 2.837, 9.216], [7.683, 5.137, 8.878], [5.752, 6.974, 11.984], [4.848, 4.446, 7.6], [6.923, 8.059, 6.122], [3.56, 4.6, 5.346], [10.355, 5.804, 9.615], [4.643, 3.926, 11.493], [0.083, 6.417, 8.11], [1.515, 10.375, 9.536], [8.781, 2.547, 8.071], [8.23, 9.166, 10.594], [4.188, 6.627, 11.811], [3.072, 4.607, 14.058], [7.911, 5.856, 14.385], [0.452, 0.403, 5.944], [0.339, 4.234, 9.852], [10.4, 6.648, 6.5], [6.131, 1.59, 6.624], [3.177, 3.015, 14.315], [10.302, 9.499, 11.954], [1.228, 3.154, 5.549], [0.835, 8.263, 11.566], [7.602, 1.926, 7.184], [0.953, 1.858, 6.51], [7.965, 0.29, 12.637], [5.069, 4.354, 5.993], [8.744, 5.806, 9.914], [5.983, 8.035, 10.759], [6.874, 2.69, 11.9], [2.431, 1.623, 7.12], [10.278, 2.245, 7.564], [10.431, 2.662, 10.433], [6.572, 1.048, 12.149], [3.51, 1.493, 8.312], [5.62, 2.829, 5.673], [5.017, 1.381, 7.778], [8.707, 9.432, 12.128], [6.251, 4.064, 11.285], [8.871, 6.285, 6.014], [3.588, 5.193, 11.402], [0.959, 1.342, 10.042], [7.275, 6.494, 6.355], [6.602, 5.556, 11.882], [7.567, 7.391, 14.224], [2.263, 4.556, 7.61], [8.531, 4.134, 7.94], [6.162, 0.265, 10.729], [10.399, 9.663, 6.876], [6.222, 5.468, 5.6], [3.064, 0.186, 9.121], [10.421, 9.243, 15.978], [7.186, 9.444, 6.936], [0.436, 1.645, 20.993], [4.002, 10.27, 24.642], [5.358, 9.443, 19.5], [9.21, 7.398, 20.28], [9.239, 2.624, 22.64], [7.499, 7.83, 24.596], [7.504, 10.273, 24.644], [5.75, 3.871, 24.224], [5.734, 2.771, 20.426], [7.501, 1.213, 23.119], [8.031, 7.228, 18.528], [4.027, 1.443, 20.981], [4.0, 2.577, 24.591], [7.102, 0.02, 19.428], [4.005, 6.457, 23.118], [9.252, 0.093, 22.83], [2.453, 9.567, 19.78], [3.999, 5.02, 24.65], [0.51, 6.901, 21.07], [2.245, 2.617, 22.639], [0.505, 5.017, 24.654], [9.247, 7.871, 22.638], [5.754, 0.094, 22.827], [7.48, 3.858, 20.56], [5.694, 1.427, 18.886], [7.395, 6.479, 21.004], [4.085, 5.387, 19.047], [7.377, 1.314, 20.924], [0.876, 4.209, 20.741], [5.754, 9.122, 24.216], [5.748, 2.621, 22.636], [1.393, 8.781, 14.776], [7.5, 5.022, 24.654], [2.212, 2.793, 20.603], [3.972, 6.894, 20.902], [0.495, 2.575, 24.594], [9.249, 3.872, 24.228], [5.921, 7.845, 20.555], [5.753, 5.342, 22.834], [2.398, 1.829, 18.852], [7.502, 6.46, 23.124], [2.415, 10.342, 14.37], [3.722, 0.189, 17.091], [2.255, 9.119, 24.217], [0.505, 6.454, 23.121], [9.576, 3.44, 20.631], [10.426, 6.294, 16.827], [2.261, 7.866, 22.632], [7.494, 2.579, 24.597], [4.009, 7.828, 24.59], [9.253, 5.345, 22.842], [2.16, 7.756, 20.394], [4.001, 1.208, 23.116], [9.026, 8.296, 17.153], [9.986, 3.412, 15.865], [7.566, 8.191, 15.636], [8.276, 10.058, 17.895], [0.51, 7.825, 24.588], [5.678, 4.076, 18.738], [2.253, 5.339, 22.831], [9.252, 9.124, 24.222], [1.307, 4.324, 17.704], [10.304, 8.382, 18.942], [0.503, 10.266, 24.647], [7.307, 5.312, 19.081], [3.841, 0.37, 19.0], [3.891, 4.013, 20.504], [2.25, 0.091, 22.828], [0.501, 1.207, 23.121], [2.251, 3.871, 24.224], [2.466, 7.683, 15.995], [5.754, 7.87, 22.632], [3.701, 5.152, 17.079], [2.407, 6.654, 18.717], [4.974, 9.656, 15.221], [6.046, 4.23, 15.638], [1.312, 7.755, 13.014], [2.9, 1.476, 12.337], [7.966, 4.753, 17.279], [10.102, 4.794, 13.512], [1.942, 5.986, 16.83], [9.629, 2.824, 18.702], [1.844, 5.17, 15.008], [1.969, 2.042, 16.234], [4.446, 5.356, 14.202], [9.852, 4.321, 17.432], [9.36, 5.323, 19.552], [5.632, 6.613, 18.979], [0.217, 0.338, 18.83], [2.435, 4.767, 12.46], [7.704, 8.971, 20.575]]}, "structure_after_r2SCAN": {"cell_angstrom": [10.5, 10.5, 30.0], "elements": "O O O O O O Si O O O O Si O Si O O O O O O Si Si O O O Si O O Si Si O O Si O O O Si Si O O O Si O Si O Si O O O O O Si Si Si O O Si Si O Si O Si O Si O O O Si O O O Si O O O Hf O O O Hf Hf Hf O O O Hf Hf O O O O O O O O O O O Hf O O Hf O Hf O Hf O O Hf Hf O O Hf O O Hf Hf Hf O O O O O Hf Hf Hf O O O O O O Hf O O O Hf Hf O O Hf Hf O O O O Ba Ba O Ba O Ba Ta O O Ba O Ta O O Ba O O", "tags": "1000110101101101010001000110101111010011010010111001100011011011001000101211222212112122121222211111122121122121211221122221211112122112111222121111111111111111111", "positions_angstrom": [[8.536, 8.214, 13.083], [0.661, 9.747, 8.322], [6.392, 0.08, 6.057], [7.056, 6.276, 7.947], [5.406, 0.919, 13.166], [6.605, 4.24, 9.692], [3.548, 4.322, 8.569], [10.481, 2.782, 11.995], [1.014, 5.761, 5.699], [0.4, 6.92, 10.69], [1.803, 9.202, 10.62], [2.032, 4.522, 5.998], [6.058, 7.759, 13.339], [6.732, 9.41, 10.081], [0.21, 8.219, 6.204], [8.993, 2.253, 9.671], [8.786, 9.761, 7.047], [3.301, 5.365, 9.76], [6.623, 9.384, 8.471], [3.448, 2.837, 9.216], [7.683, 5.137, 8.878], [5.732, 7.047, 11.918], [4.848, 4.446, 7.6], [6.923, 8.059, 6.122], [3.56, 4.6, 5.346], [10.349, 5.802, 9.609], [4.628, 4.001, 11.473], [0.083, 6.417, 8.11], [1.512, 10.382, 9.538], [8.781, 2.547, 8.071], [8.271, 9.248, 10.563], [4.173, 6.726, 11.686], [3.02, 4.786, 13.984], [7.822, 5.936, 14.309], [0.452, 0.403, 5.944], [0.334, 4.236, 9.834], [10.4, 6.648, 6.5], [6.131, 1.59, 6.624], [3.246, 3.204, 14.25], [10.329, 9.533, 11.971], [1.228, 3.154, 5.549], [0.827, 8.269, 11.542], [7.602, 1.926, 7.184], [0.953, 1.858, 6.51], [7.992, 0.359, 12.609], [5.069, 4.354, 5.993], [8.741, 5.798, 9.914], [6.008, 8.106, 10.712], [6.871, 2.755, 11.891], [2.431, 1.623, 7.12], [10.278, 2.245, 7.564], [10.425, 2.668, 10.433], [6.591, 1.104, 12.13], [3.51, 1.493, 8.312], [5.62, 2.829, 5.673], [5.017, 1.381, 7.778], [8.726, 9.496, 12.107], [6.236, 4.119, 11.27], [8.871, 6.285, 6.014], [3.58, 5.274, 11.357], [0.951, 1.35, 10.031], [7.275, 6.494, 6.355], [6.579, 5.628, 11.817], [7.501, 7.471, 14.148], [2.263, 4.556, 7.61], [8.531, 4.134, 7.94], [6.204, 0.342, 10.691], [10.399, 9.663, 6.876], [6.222, 5.468, 5.6], [3.064, 0.186, 9.121], [10.326, 9.463, 15.822], [7.186, 9.444, 6.936], [0.292, 1.848, 20.769], [3.857, 10.478, 24.426], [5.219, 9.662, 19.285], [9.078, 7.604, 20.09], [9.094, 2.832, 22.425], [7.354, 8.038, 24.381], [7.359, 10.481, 24.429], [5.605, 4.08, 24.009], [5.595, 2.984, 20.219], [7.356, 1.421, 22.904], [7.927, 7.42, 18.325], [3.886, 1.652, 20.766], [3.855, 2.786, 24.376], [6.963, 0.236, 19.215], [3.86, 6.666, 22.903], [9.107, 0.302, 22.615], [2.313, 9.79, 19.594], [3.854, 5.229, 24.434], [0.377, 7.104, 20.86], [2.1, 2.826, 22.424], [0.36, 5.225, 24.438], [9.102, 8.079, 22.423], [5.609, 0.303, 22.612], [7.334, 4.068, 20.358], [5.558, 1.649, 18.674], [7.245, 6.695, 20.787], [3.96, 5.613, 18.874], [7.242, 1.52, 20.71], [0.722, 4.412, 20.548], [5.609, 9.331, 24.001], [5.602, 2.829, 22.421], [1.279, 8.956, 14.627], [7.355, 5.23, 24.438], [2.064, 3.016, 20.396], [3.83, 7.105, 20.681], [0.35, 2.783, 24.379], [9.104, 4.08, 24.013], [5.778, 8.068, 20.345], [5.608, 5.55, 22.619], [2.272, 2.055, 18.638], [7.356, 6.669, 22.909], [2.347, 10.471, 14.193], [3.589, 0.385, 16.906], [2.11, 9.328, 24.001], [0.36, 6.663, 22.906], [9.427, 3.634, 20.44], [10.304, 6.49, 16.622], [2.116, 8.075, 22.417], [7.349, 2.787, 24.381], [3.864, 8.036, 24.374], [9.108, 5.553, 22.626], [2.014, 7.979, 20.197], [3.856, 1.417, 22.901], [8.933, 8.51, 16.999], [9.881, 3.59, 15.682], [7.464, 8.323, 15.519], [8.158, 10.269, 17.699], [0.365, 8.034, 24.373], [5.533, 4.301, 18.541], [2.108, 5.548, 22.616], [9.107, 9.332, 24.006], [1.146, 4.541, 17.569], [10.185, 8.607, 18.77], [0.358, 10.475, 24.432], [7.172, 5.528, 18.885], [3.702, 0.585, 18.817], [3.748, 4.227, 20.311], [2.105, 0.3, 22.612], [0.356, 1.415, 22.906], [2.106, 4.079, 24.009], [2.363, 7.872, 15.834], [5.609, 8.078, 22.417], [3.548, 5.309, 16.921], [2.28, 6.882, 18.515], [4.827, 9.624, 15.174], [5.871, 4.297, 15.573], [1.304, 7.743, 12.973], [2.959, 1.616, 12.29], [7.827, 4.928, 17.096], [10.028, 4.955, 13.389], [1.804, 6.183, 16.685], [9.483, 3.014, 18.5], [1.742, 5.29, 14.884], [1.865, 2.252, 16.055], [4.361, 5.596, 14.113], [9.711, 4.506, 17.245], [9.218, 5.517, 19.362], [5.504, 6.843, 18.756], [0.1, 0.565, 18.587], [2.4, 4.875, 12.38], [7.557, 9.178, 20.342]]}, "run_times": ["melt and quench of 2 cells with the learned potential PET-MAD, 64 runs (163 atoms): 2,052 to 5,131 s each on 4 vCPUs (AMD EPYC, Intel Xeon).", "r²SCAN relaxation, 128 runs (163 atoms): 124 to 1,197 s each on 16 vCPUs (AMD EPYC, Intel Xeon).", "HSE06 single point, 4 runs (163 atoms): 412 to 1,347 s each on 16 vCPUs (AMD EPYC, Intel Xeon)."]}